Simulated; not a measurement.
{"material": "amorphous SiO₂/largely crystalline HfO₂ with an oxide layer of 75% Be and 25% Mg", "family": "dipole layers between amorphous silica and largely crystalline hafnia", "design": {"dopant": "Be", "codopant": "Mg", "share": 25}, "added_cations_1e14_per_cm2": {"Be": 5.44, "Mg": 1.81}, "method": "Learned potentials made this structure. NEP89 quenched the two films, and PET-MAD relaxed them, and then, with every mass set to 25 u, melted the middle of the stack at 5000 K, held it at 3200 K for 4.5 ps, cooled it to 1400 K in 9 ps and then to 100 K, and relaxed it. r²SCAN at 500 eV (PAW, Γ point, dipole correction) then relaxed it for up to 12 steps, towards 0.12 eV/Å. Atoms tagged 0 stayed where the potentials put them, and those tagged 2 moved as one body. The undoped stacks' and crystalline oxides' values were calculated beforehand in the DFT code, with the same PAW files. A threshold shift is the vacuum step of a blank, which is the same stack with a layer of HfO₂, less this stack's.", "check_against_measurements": "This method missed its check: for six elements, differences between mean shifts were 0.32 V off, where 0.25 was allowed and predicting no change gives 0.44. That supports a large change's direction, and not its size. The other quantities are unchecked. No measured shift was compared for Be.", "limits": "There is no silicon channel, gate metal or fixed charge, and the layer was put at the interface by hand. The potentials have no explicit long-range electrostatics. PET-MAD's energies favour large dipoles more than r²SCAN's do, so it probably exaggerates differences between layers. The slab's free faces can set its gap. The melt's height is fixed by an assumed volume for each oxide, which the added thickness mostly repeats.", "note": "This is one small glass. Its step scatters from glass to glass by 0.6 to 1.2 V, depending on the layer, so only the mean of many is a prediction. A state's shares are as the DFT code divides it among the atoms, and another division would give other shares.", "zero_of_the_shifts": "The blank only adds HfO₂ to HfO₂, which should shift nothing, yet its vacuum step lies 0.26 ± 0.05 V from that of the stack with no layer, for an unknown cause. So the zero of these shifts is unsure by about that much, and those from the blank were mostly more negative than the measured ones.", "threshold_shift_of_all_cells_V": {"mean": 0.016, "standard_error": 0.08, "cells": 127, "mean_from_the_stack_with_no_layer": 0.277}, "r2SCAN": {"vacuum_step_hafnia_less_silica_eV": -1.415, "slab_gap_eV": 3.425, "highest_filled_state_shares": {"O": 0.95, "Si": 0.03, "Hf": 0.0, "Be": 0.01, "Mg": 0.01}, "lowest_empty_state_shares": {"O": 0.44, "Si": 0.0, "Hf": 0.56, "Be": 0.0, "Mg": 0.0}, "threshold_shift_V": -0.013, "largest_force_left_eV_per_angstrom": 0.062, "dopants": {"Be": {"effective_coordination_number": 3.12, "oxygen_bond_angstrom": 1.571, "share_of_its_oxygens_on_Si": 0.78, "share_of_its_oxygens_on_Hf": 0.39}, "Mg": {"effective_coordination_number": 4.03, "oxygen_bond_angstrom": 2.04, "share_of_its_oxygens_on_Si": 0.89, "share_of_its_oxygens_on_Hf": 0.33}}, "Si_O_Si_bridges": 37, "oxygens_on_one_Si": 23, "O_O_bonds": 0}, "structure_from_the_learned_potentials": {"cell_angstrom": [10.5, 10.5, 28.0], "elements": "O Si Si Si O O O Si O O O Si Si O Si O Si Si Si O Si O O Si O O O Si Si O O O O O Si O O Si O O Si O O O O Si O O Si O O O O Si O Si O O O Si Si O O Si O O O O O O O O O O O O O O O Hf O O O Hf O O O Hf O O Hf O Hf O O O O Hf O O O Hf O O Hf O O Hf Hf Hf O O O Hf O Hf O O O O O Hf Hf Hf Hf O O O Hf Hf O O Hf O O O Hf Hf Hf O Hf O O O O Be Be Be O O O O O O O Be Mg Be Be Mg", "tags": "0011110000011011100100011010011000111010011111001101010011111000110111101221211111121212122121112112222112212112212122121212211112221222112122211111111111111111", "positions_angstrom": [[3.377, 3.662, 6.148], [4.443, 4.417, 7.132], [7.326, 6.709, 9.261], [7.485, 2.182, 12.818], [7.41, 3.695, 12.32], [4.423, 3.928, 13.989], [4.053, 10.207, 8.597], [3.452, 9.07, 7.594], [10.32, 10.194, 5.962], [0.429, 7.787, 7.245], [9.6, 4.135, 7.46], [3.581, 8.486, 15.197], [4.819, 0.279, 9.903], [0.727, 4.237, 5.504], [7.2, 5.105, 16.473], [4.585, 10.037, 11.276], [0.96, 8.342, 11.507], [1.226, 7.245, 8.593], [0.24, 4.218, 8.578], [6.016, 5.783, 12.913], [5.361, 7.169, 7.076], [0.87, 9.965, 8.417], [9.397, 2.346, 5.471], [9.988, 6.551, 13.401], [0.786, 1.222, 10.304], [4.699, 8.564, 6.69], [2.23, 1.873, 16.503], [9.644, 3.925, 5.873], [10.428, 0.563, 9.092], [2.191, 9.262, 11.935], [9.054, 10.373, 9.706], [4.219, 6.012, 7.009], [7.773, 5.666, 8.104], [6.551, 6.678, 6.084], [0.904, 2.784, 10.875], [4.451, 1.84, 10.045], [10.33, 3.668, 10.039], [0.819, 9.331, 6.916], [4.117, 9.459, 13.828], [2.749, 7.837, 8.432], [1.814, 3.294, 6.351], [8.489, 7.748, 9.594], [5.265, 8.368, 15.416], [7.872, 1.427, 11.443], [5.62, 5.581, 16.562], [4.571, 4.926, 12.775], [6.019, 4.172, 6.739], [0.948, 5.666, 8.69], [7.645, 0.105, 10.602], [6.431, 0.168, 9.581], [9.992, 1.498, 7.838], [10.176, 9.292, 11.79], [1.41, 1.772, 5.941], [3.948, 3.362, 10.151], [2.364, 9.515, 6.466], [7.235, 5.285, 6.594], [2.404, 7.518, 14.564], [2.374, 3.336, 10.638], [0.76, 7.848, 10.009], [2.82, 0.765, 15.393], [7.319, 5.293, 12.093], [4.112, 3.984, 8.657], [5.928, 7.349, 8.604], [10.37, 1.303, 6.257], [7.109, 5.767, 10.57], [0.49, 2.486, 12.391], [1.483, 3.366, 7.949], [7.776, 9.295, 11.574], [3.341, 5.945, 12.606], [0.034, 5.151, 17.522], [4.726, 4.166, 11.293], [8.346, 4.826, 5.478], [1.942, 0.806, 14.086], [3.372, 5.333, 20.712], [10.371, 0.082, 20.708], [7.759, 6.68, 16.406], [6.871, 7.861, 20.521], [3.652, 7.463, 16.806], [8.774, 1.991, 13.832], [3.156, 8.426, 18.543], [5.097, 1.276, 18.848], [1.602, 1.197, 18.916], [2.875, 9.73, 16.088], [10.372, 3.859, 22.097], [1.311, 9.169, 18.419], [8.62, 2.566, 22.469], [10.424, 3.118, 15.079], [1.622, 1.196, 20.991], [6.905, 1.263, 16.425], [5.121, 7.818, 22.477], [3.372, 3.858, 22.094], [8.525, 0.837, 18.864], [5.123, 1.195, 20.991], [0.203, 7.614, 16.26], [1.924, 6.686, 18.83], [7.384, 3.904, 15.368], [3.37, 2.607, 20.508], [8.675, 2.276, 15.968], [7.776, 4.192, 17.736], [1.626, 5.006, 22.528], [3.372, 0.08, 20.705], [8.622, 6.451, 21.008], [1.621, 2.565, 22.462], [4.455, 3.462, 17.173], [3.692, 5.319, 17.54], [8.622, 10.262, 22.525], [10.372, 5.335, 20.716], [6.671, 0.199, 18.216], [10.371, 9.115, 22.104], [5.963, 10.343, 14.825], [2.242, 5.383, 16.109], [5.122, 2.564, 22.463], [10.364, 2.611, 20.51], [1.146, 3.757, 16.514], [5.122, 5.005, 22.527], [0.021, 7.318, 18.252], [10.363, 7.862, 20.522], [8.619, 7.819, 22.483], [9.674, 0.273, 16.208], [6.87, 2.609, 20.509], [4.841, 6.566, 18.808], [8.621, 1.198, 20.994], [9.426, 4.232, 18.802], [5.124, 6.447, 21.005], [6.873, 3.858, 22.096], [7.819, 9.741, 14.271], [7.097, 9.284, 16.745], [10.009, 2.606, 17.553], [8.966, 8.796, 15.89], [3.372, 9.114, 22.1], [6.874, 5.334, 20.713], [1.623, 10.261, 22.522], [10.394, 0.236, 18.157], [5.121, 10.26, 22.523], [1.619, 7.819, 22.475], [8.624, 5.007, 22.529], [5.888, 7.59, 17.189], [3.327, 2.233, 18.331], [6.872, 9.113, 22.103], [8.892, 6.251, 18.984], [1.622, 6.448, 21.005], [6.873, 0.08, 20.708], [3.37, 7.858, 20.52], [9.322, 8.938, 17.968], [6.268, 1.507, 13.626], [8.478, 9.076, 13.021], [2.245, 6.601, 13.299], [1.278, 6.628, 15.472], [9.301, 7.948, 13.897], [2.284, 3.942, 18.32], [0.379, 5.765, 14.452], [5.128, 9.197, 18.337], [0.829, 6.984, 12.425], [8.812, 5.805, 12.596], [4.426, 1.123, 15.448], [10.184, 2.666, 13.665], [1.078, 0.412, 12.459], [3.696, 9.528, 12.347], [9.001, 8.787, 10.558], [5.309, 2.959, 15.339]]}, "structure_after_r2SCAN": {"cell_angstrom": [10.5, 10.5, 28.0], "elements": "O Si Si Si O O O Si O O O Si Si O Si O Si Si Si O Si O O Si O O O Si Si O O O O O Si O O Si O O Si O O O O Si O O Si O O O O Si O Si O O O Si Si O O Si O O O O O O O O O O O O O O O Hf O O O Hf O O O Hf O O Hf O Hf O O O O Hf O O O Hf O O Hf O O Hf Hf Hf O O O Hf O Hf O O O O O Hf Hf Hf Hf O O O Hf Hf O O Hf O O O Hf Hf Hf O Hf O O O O Be Be Be O O O O O O O Be Mg Be Be Mg", "tags": "0011110000011011100100011010011000111010011111001101010011111000110111101221211111121212122121112112222112212112212122121212211112221222112122211111111111111111", "positions_angstrom": [[3.377, 3.662, 6.148], [4.443, 4.417, 7.132], [7.32, 6.725, 9.251], [7.306, 2.282, 12.777], [7.245, 3.795, 12.287], [4.131, 4.192, 13.932], [4.053, 10.207, 8.597], [3.452, 9.07, 7.594], [10.32, 10.194, 5.962], [0.429, 7.787, 7.245], [9.6, 4.135, 7.46], [3.367, 8.686, 15.204], [4.763, 0.321, 9.914], [0.727, 4.237, 5.504], [6.963, 5.333, 16.324], [4.536, 10.032, 11.266], [0.892, 8.361, 11.474], [1.226, 7.245, 8.593], [0.24, 4.218, 8.578], [5.875, 5.925, 12.864], [5.361, 7.169, 7.076], [0.87, 9.965, 8.417], [9.397, 2.346, 5.471], [9.775, 6.719, 13.428], [0.75, 1.237, 10.322], [4.699, 8.564, 6.69], [1.949, 2.101, 16.422], [9.644, 3.925, 5.873], [10.428, 0.563, 9.092], [2.112, 9.275, 11.936], [8.994, 10.455, 9.67], [4.219, 6.012, 7.009], [7.773, 5.666, 8.104], [6.551, 6.678, 6.084], [0.807, 2.809, 10.898], [4.344, 1.871, 10.11], [10.262, 3.675, 10.017], [0.819, 9.331, 6.916], [3.896, 9.66, 13.825], [2.749, 7.837, 8.432], [1.814, 3.294, 6.351], [8.466, 7.771, 9.637], [5.049, 8.583, 15.413], [7.813, 1.531, 11.433], [5.403, 5.799, 16.553], [4.398, 5.142, 12.7], [6.019, 4.172, 6.739], [0.948, 5.666, 8.69], [7.604, 0.222, 10.567], [6.37, 0.28, 9.576], [9.992, 1.498, 7.838], [10.139, 9.35, 11.626], [1.41, 1.772, 5.941], [3.854, 3.405, 10.156], [2.364, 9.515, 6.466], [7.235, 5.285, 6.594], [2.2, 7.718, 14.545], [2.279, 3.365, 10.656], [0.772, 7.778, 10.019], [2.537, 0.959, 15.354], [7.177, 5.389, 12.078], [4.112, 3.984, 8.657], [5.928, 7.349, 8.604], [10.37, 1.303, 6.257], [7.019, 5.798, 10.54], [0.302, 2.524, 12.387], [1.483, 3.366, 7.949], [7.693, 9.408, 11.553], [3.249, 6.257, 12.493], [-0.184, 5.396, 17.484], [4.568, 4.307, 11.267], [8.346, 4.826, 5.478], [1.603, 0.876, 14.09], [3.098, 5.572, 20.639], [10.096, 0.321, 20.636], [7.539, 6.893, 16.296], [6.596, 8.099, 20.449], [3.422, 7.682, 16.768], [8.527, 2.097, 13.858], [2.891, 8.674, 18.477], [4.817, 1.514, 18.777], [1.343, 1.436, 18.85], [2.671, 9.946, 16.098], [10.097, 4.098, 22.025], [1.046, 9.417, 18.387], [8.346, 2.804, 22.396], [10.15, 3.313, 15.027], [1.347, 1.435, 20.919], [6.612, 1.489, 16.35], [4.846, 8.057, 22.404], [3.098, 4.097, 22.022], [8.25, 1.103, 18.792], [4.849, 1.434, 20.919], [-0.008, 7.887, 16.226], [1.667, 6.929, 18.764], [7.056, 4.129, 15.207], [3.096, 2.846, 20.435], [8.382, 2.567, 15.971], [7.649, 4.331, 17.492], [1.351, 5.244, 22.456], [3.097, 0.319, 20.633], [8.347, 6.69, 20.936], [1.346, 2.804, 22.39], [4.183, 3.684, 17.088], [3.437, 5.543, 17.49], [8.347, 10.501, 22.453], [10.098, 5.574, 20.643], [6.4, 0.441, 18.167], [10.096, 9.354, 22.031], [5.68, 10.578, 14.798], [2.023, 5.619, 16.051], [4.847, 2.803, 22.391], [10.09, 2.849, 20.438], [0.881, 4.013, 16.415], [4.848, 5.243, 22.454], [-0.237, 7.554, 18.202], [10.088, 8.101, 20.45], [8.344, 8.058, 22.411], [9.386, 0.507, 16.172], [6.596, 2.847, 20.436], [4.58, 6.794, 18.766], [8.346, 1.437, 20.921], [9.21, 4.457, 18.73], [4.849, 6.686, 20.932], [6.598, 4.096, 22.024], [7.484, 9.853, 14.26], [6.872, 9.493, 16.774], [9.81, 2.836, 17.51], [8.721, 9.039, 15.86], [3.097, 9.352, 22.028], [6.599, 5.572, 20.641], [1.348, 10.499, 22.45], [10.132, 0.482, 18.104], [4.846, 10.499, 22.451], [1.344, 8.058, 22.403], [8.349, 5.245, 22.457], [5.663, 7.809, 17.182], [3.052, 2.468, 18.251], [6.597, 9.352, 22.03], [8.604, 6.448, 18.904], [1.347, 6.687, 20.933], [6.598, 0.319, 20.636], [3.095, 8.097, 20.448], [9.072, 9.168, 17.934], [6.023, 1.63, 13.496], [8.086, 9.135, 13.059], [2.166, 6.863, 13.253], [1.035, 6.852, 15.457], [9.091, 8.152, 13.835], [2.027, 4.178, 18.247], [0.041, 5.955, 14.579], [4.864, 9.429, 18.298], [0.669, 7.081, 12.493], [8.638, 5.944, 12.602], [4.124, 1.378, 15.336], [9.972, 2.697, 13.662], [0.884, 0.406, 12.409], [3.593, 9.581, 12.318], [8.929, 8.845, 10.59], [5.021, 3.204, 15.261]]}, "run_times": ["melt and quench of 2 cells with the learned potential PET-MAD, 64 runs (160 atoms): 1,995 to 9,053 s each on 4 vCPUs (AMD EPYC, Intel Xeon).", "r²SCAN relaxation, 128 runs (160 atoms): 138 to 1,126 s each on 16 vCPUs (AMD EPYC, Intel Xeon).", "HSE06 single point, 4 runs (160 atoms): 583 to 738 s each on 16 vCPUs (Intel Xeon)."]}